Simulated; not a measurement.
{"formula": "Cs2UCl4F2", "space_group": "P-1", "property": "orbital make-up of the electronic states", "method": {"name": "r²SCAN+U (U = 1 eV on uranium), with Löwdin's projections of the states", "program": "dft", "known_error": "We haven't tested it with a U on an f shell, and without a U another choice of orbitals often changes a share by 10 to 60% of itself, and typically moves a centre by 0.1 eV, or by 0.3 for an early metal's d and 0.7 for a metal's p."}, "notes": ["The DFT code projects the states on free atoms' orbitals, made orthogonal by Löwdin's method, and our own script averages over energy, so counts and shares are approximate.", "A shell's centre is the mean energy of the middle 80% of its filled states, over all its element's atoms, and its marks are the means around their 10% and 90% points. Its count includes its share of the bonds, so a formally empty shell has one too.", "What a shell has below the lowest energy that is counted, as in the 2s bands of N, O and F, is left out, so its count can be short.", "Energies are from the valence-band top, and states are counted down to −12 eV, or −17 for Cs 5p. A shell may have gaps between its marks, so its centre is a mean and needn't be a level. Weight in a distant band can pull a mark far out, and the centre too.", "The U lowers the filled states of the shell that it acts on and raises the empty ones, so these figures depend on its size.", "In reality the 5f states of U are much changed by spin–orbit coupling and by correlation, which are left out, so their figures are only a rough guide.", "The shares of the highest filled and the lowest empty state are means over any states that are degenerate with them. Those within 0.3 eV can differ, since a flatter band nearby can outweigh that state.", "The rest of the states lies in shells that aren't named, such as most elements' outer s, or in no orbital, as between the atoms. Most metals' empty p shells aren't projected on, so their neighbours' counts and shares take in part of that weight.", "The empty d shell of Cs isn't projected on, so the other atoms' shares take in part of that weight.", "The d shell of U is wide enough to take in part of the neighbours' states, so its weight in the filled states can be too high.", "These states are calculated without spin–orbit coupling, which would split Cs 5p.", "The remaining notes are on the crystal's structure and ground state.", "The ground state's moments on uranium are the spins alone, without the orbital moments that spin–orbit coupling brings. The real moments on uranium, and their order, may be quite different, or they may vanish.", "In our tests on UO₂, CeO₂ and CeF₃, the gap in r²SCAN+U was about 1 to 3 eV too narrow (against the measured gaps in Chen and Kaltsoyannis, J. Phys. Chem. C 126, 11426, 2022; Lukens et al., Chemical Science, 2023; and Itoh et al., Journal of Luminescence, 2009).", "With spin–orbit coupling a gap in r²SCAN+U is usually too narrow, so it needn't be nearer the real one than the gap without.", "r²SCAN+U can choose the wrong magnetic order, or give one to a crystal that really has none."], "caution": "The crystal's structure or ground state is in some doubt; see the notes after the results.", "structure": {"cell": {"a": 5.884, "b": 7.204, "c": 7.21, "alpha": 65.5, "beta": 82.41, "gamma": 81.15}, "sites": [["Cs", "2i", 0.321, 0.345, 0.3242], ["U", "1a", 0, 0, 0], ["Cl", "2i", 0.1982, 0.8562, 0.3562], ["Cl", "2i", 0.2111, 0.3453, 0.8438], ["F", "2i", 0.2676, 0.8376, 0.8892]], "relaxed_in": "r²SCAN+U (U = 1 eV on uranium)", "starting_structure": "a calculated one, made by putting other elements into a structure from the Materials Project or the Crystallography Open Database and relaxing it with the learned potential PET-OMat"}, "values": {"filled_shells": {"Cs 5p": {"electrons_per_atom": 6.0, "centre_eV": -7.46, "lower_mark_eV": -7.6, "upper_mark_eV": -7.2}, "U 6d": {"electrons_per_atom": 1.4, "centre_eV": -4.02, "lower_mark_eV": -5.5, "upper_mark_eV": -2.6}, "U 5f": {"electrons_per_atom": 2.7, "centre_eV": -0.98, "lower_mark_eV": -4.2, "upper_mark_eV": 0.0}, "Cl 3p": {"electrons_per_atom": 5.5, "centre_eV": -2.53, "lower_mark_eV": -3.5, "upper_mark_eV": -2.0}, "F 2p": {"electrons_per_atom": 5.4, "centre_eV": -4.86, "lower_mark_eV": -5.8, "upper_mark_eV": -4.1}}, "shares_within_0.3_eV_of_the_valence_band_top_percent": {"U 5f": 89, "Cl 3p": 10, "the rest": 1}, "shares_within_0.3_eV_of_the_conduction_band_bottom_percent": {"U 5f": 89, "F 2p": 7, "Cl 3p": 2, "the rest": 2}, "shares_of_the_highest_filled_state_percent": {"U 5f": 84, "Cl 3p": 15, "the rest": 1}, "shares_of_the_lowest_empty_state_percent": {"U 5f": 92, "F 2p": 5, "Cl 3p": 2, "the rest": 2}, "other_spins_edge_below_the_valence_band_top_eV": 1.82, "other_spins_edge_above_the_conduction_band_bottom_eV": 0.66, "top_and_bottom_have_opposite_spins": false}, "ground_state": {"method": "r²SCAN+U", "program": "dft", "energy_above_hull_meV_per_atom": 10, "magnetic_order": "ferromagnetic", "kind_of_order_is_decided_in_this_method": false}, "notes_on_the_results": {"notes": ["The highest energy at which Cs 5p holds most of the states is −7.31 eV, and the next band begins 1.45 eV above that.", "The remaining notes are on the crystal's structure and ground state.", "The crystal's relaxation began in space group C2/m with 9 atoms in the primitive cell, and didn't keep that symmetry.", "The magnetic order is undecided, since the lowest states are too close to rank with confidence.", "The electrons with a U may settle in several states, and this is the lowest that a search found in this cell. An order of f orbitals can distort a crystal far more here than it really does."]}, "run_times": {"this_property": ["r²SCAN+U single point with density of states (9 atoms, 80 k-points, 810-point k-mesh for the density of states, spin-polarised): 2.3 min on 16 vCPUs (Intel Xeon)."]}}